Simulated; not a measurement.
{"formula": "HfFe2Si2", "space_group": "Pbcm", "property": "Bader charges", "method": {"name": "r²SCAN, with Bader's analysis of the density", "program": "our DFT code", "known_error": "In our tests on over 100 crystals, our DFT code's and VASP's mean charges of an element differed by 0.01 e in the median, and by about 0.3 e at most, in perchlorates, where our DFT code's match a calculation with all the electrons."}, "notes": ["Sites are numbered by element in the order of the structure's list, and are given only where an element's atoms differ by 0.05 e or more.", "A Bader charge is not an oxidation state: in a salt it's usually smaller, and in an alloy it also counts how the atoms share the space.", "Our own script averages the atoms' charges, and gives any maximum of the density on a bond between two like atoms of a non-metal or metalloid to those atoms.", "Electrons between the atoms, as in an electride, count as an atom's unless the density has a maximum there.", "The values leave out spin–orbit coupling.", "The remaining notes are on the crystal's structure and ground state.", "r²SCAN can give a metal moments that are too large, or that the real one lacks, and can choose the wrong order."], "values": {"mean_charges_e": {"Hf": 1.62, "Fe": -0.34, "Si": -0.47}, "charges_of_unlike_sites_e": {"Fe1": -0.11, "Fe2": -0.57, "Si1": -0.27, "Si2": -0.67}, "mean_basin_volumes_Å3": {"Hf": 12.7, "Fe": 12.3, "Si": 14.2}}, "structure": {"cell": {"a": 7.42, "b": 7.1, "c": 4.992}, "sites": [["Hf", "4d", 0.2476, 0.1005, 0.25], ["Fe", "4c", 0.6135, 0.25, 0], ["Fe", "4d", 0.1103, 0.4865, 0.25], ["Si", "4c", 0.9425, 0.25, 0], ["Si", "4d", 0.4162, 0.4501, 0.25]], "relaxed_in": "r²SCAN", "starting_structure": "a calculated one from the Materials Project"}, "ground_state": {"method": "r²SCAN", "program": "our DFT code", "energy_above_hull_meV_per_atom": 0, "magnetic_order": "antiferromagnetic"}, "run_times": {"this_property": ["Our DFT code, r²SCAN single point with Bader charges (20 atoms, 350 k-points, spin-polarised): 2.5 min on 16 vCPUs (AMD EPYC)."]}}